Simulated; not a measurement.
{"formula": "Sc6Ni2Al", "space_group": "Immm", "property": "relaxed structure and formation energy", "method": {"name": "r²SCAN", "program": "dft", "known_error": "On alloys and other crystals with few anions or none in our tests, it missed measured formation enthalpies by 0.05 eV per atom and volumes by 1.5% on average. Its competing phases and elements may have used any of our builds. Put on one zero, their energies agreed within 0.13 meV per atom in nine of ten, but about one magnetic run in fifty ended in another state."}, "notes": ["A learned potential took the relaxation's first steps, and DFT finished it. No distortion of lower symmetry was looked for, except any that an order of spins or orbitals brings, so the crystal may be unstable against one.", "The hull is built from a list of measured and predicted phases of these elements, in the same method. Most of those were relaxed by a learned potential and then loosely by DFT, which in a few left the potential's cell as it was.", "In our tests the cohesive energies of 22 transition metals missed by 0.4 eV per atom on average, and a compound carries its elements' errors in proportion.", "The states at the Fermi level are averaged over about 0.1 eV.", "A label such as Sc1 counts that element's sites, in the structure's order.", "The formation energy is relative to hcp Sc (ferromagnetic in r²SCAN, unlike the real metal; the moments lower that metal by about 40 meV per Sc atom), ferromagnetic fcc Ni and fcc Al.", "Our list of phases has no other structure of this formula, so none was compared."], "structure": {"cell": {"a": 8.778, "b": 8.791, "c": 9.257}, "sites": [["Sc", "8l", 0, 0.2952, 0.2353], ["Sc", "8m", 0.2026, 0, 0.1766], ["Sc", "8n", 0.2837, 0.315, 0], ["Ni", "4g", 0, 0.1497, 0], ["Ni", "4i", 0, 0, 0.3742], ["Al", "2b", 0, 0.5, 0.5], ["Al", "2d", 0.5, 0, 0.5]], "relaxed_in": "r²SCAN", "before_relaxation": {"source": "a calculated one from the Alexandria database", "space_group": "Immm", "cell": {"a": 8.766, "b": 8.811, "c": 9.318}, "sites": [["Sc", "8l", 0, 0.2972, 0.2372], ["Sc", "8m", 0.2027, 0, 0.1765], ["Sc", "8n", 0.2836, 0.315, 0], ["Ni", "4g", 0, 0.1519, 0], ["Ni", "4i", 0, 0, 0.373], ["Al", "2b", 0, 0.5, 0.5], ["Al", "2d", 0.5, 0, 0.5]]}}, "values": {"formation_energy_eV_per_atom": -0.366, "energy_above_hull_meV_per_atom": 0, "cohesive_energy_eV_per_atom": 4.48, "band_gap_eV": 0.0, "states_at_fermi_level_per_eV_per_atom": 0.79, "unenhanced_sommerfeld_coefficient_mJ_per_K2_per_mol_of_atoms": 1.87, "density_g_per_cm3": 3.85, "volume_Å3_per_atom": 19.84, "magnetic_order": "none", "dimensions_of_bonding": 3, "is_polar": false, "nearest_neighbours_Å": {"Ni–Ni": 2.33, "Sc–Ni": 2.53, "Sc–Al": 2.83}, "neighbours": {"Sc1": "2 Ni at 2.53 and 2.90 Å, 2 Al at 2.83 and 3.04 Å and 9 Sc at 3.19 to 3.60 Å", "Sc2": "3 Ni (1 at 2.55 and 2 at 2.75 Å), 1 Al at 3.08 Å and 9 Sc at 3.19 to 3.41 Å", "Sc3": "3 Ni (2 at 2.76 and 1 at 2.88 Å), 2 Al at 2.97 and 3.36 Å and 9 Sc at 3.25 to 3.41 Å", "Ni1": "8 Sc (2 at 2.53, 4 at 2.75 and 2 at 2.88 Å), 1 Ni at 2.63 Å and 1 Al at 3.08 Å", "Ni2": "1 Ni at 2.33 Å and 8 Sc (2 at 2.55, 4 at 2.76 and 2 at 2.90 Å)", "Al1": "12 Sc (4 at 3.04, 4 at 3.08 and 4 at 3.36 Å) [icosahedron]", "Al2": "8 Sc (4 at 2.83 and 4 at 2.97 Å) and 2 Ni at 3.08 Å"}, "lowest_mixture_of_other_formulas": [{"formula": "Sc4NiAl", "space_group": "F-43m", "share_of_atoms": 0.667, "formation_energy_eV_per_atom": -0.375, "structure_is_from": "Alexandria"}, {"formula": "Sc2Ni", "space_group": "Pnma", "share_of_atoms": 0.333, "formation_energy_eV_per_atom": -0.337, "structure_is_by_analogy": true}], "energy_above_that_mixture_meV_per_atom": -4}, "notes_on_the_results": {"notes": ["The relaxed crystal is itself among the listed phases, one from Alexandria.", "No lower state came from starting with parallel or opposed spins."]}, "run_times": {"relaxation_and_ground_state": ["The learned potential PET-OMat, first guess at the structure, which DFT may not use (18 atoms): 9 s on 4 vCPUs (Intel Xeon).", "r²SCAN single point, 3 runs (18 atoms): from 19 s (5×5×5 k-mesh, light settings) to 71 s (256 k-points) on 4 vCPUs, summing to 2.0 min.", "r²SCAN single point, 8 runs (18 atoms, 5×5×5 k-mesh, spin-polarised, light settings): 14 to 41 s each on 16 vCPUs (AMD EPYC), summing to 3.0 min.", "r²SCAN relaxation (18 atoms, 108 k-points, 6 steps): 55 s on 4 vCPUs (Intel Xeon).", "r²SCAN single point with band energies (18 atoms, 5×5×5 k-mesh, bands at 102 k-points): 2.0 min on 4 vCPUs (Intel Xeon Platinum 8175M).", "Together these used 69 vCPU-minutes."]}}